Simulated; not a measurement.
{"formula": "RbGd2F7", "space_group": "Cmmm", "property": "band gap and magnetic moments under pressure", "method": {"name": "r²SCAN, from cells of slightly less and more volume with the shape and atoms relaxed, at 0 K", "program": "dft", "known_error": "In our tests of r²SCAN on nine mostly stiff crystals without moments, the gap's dE/d ln V was on average 1.0 eV from the measured one and its dE/dP 7 meV per GPa, though a soft crystal's error per GPa can be many times that, and those tests say nothing of a magnet's slopes."}, "notes": ["The remaining notes are on the crystal's structure and ground state.", "The gap of a halide in r²SCAN is typically 25 to 35% too narrow, by our tests.", "r²SCAN can choose the wrong magnetic order, or give one to a crystal that really has none."], "caution": "The crystal's structure or ground state is in some doubt; see the notes after the results.", "structure": {"cell": {"a": 7.141, "b": 11.463, "c": 4.432}, "sites": [["Rb", "2a", 0, 0, 0], ["Gd", "4j", 0, 0.3056, 0.5], ["F", "2c", 0.5, 0, 0.5], ["F", "4i", 0, 0.2856, 0], ["F", "8q", 0.1898, 0.1437, 0.5]], "relaxed_in": "r²SCAN", "starting_structure": "a calculated one from the Open Quantum Materials Database"}, "values": {"gap_slope_with_pressure_meV_per_GPa": 29.1, "gap_slope_with_log_volume_eV": -1.56, "least_direct_gap_slope_with_log_volume_eV": -1.59, "log_moment_slope_with_log_volume": 0.01, "hydrostatic_bulk_modulus_GPa": 53.7}, "ground_state": {"method": "r²SCAN", "program": "dft", "energy_above_hull_meV_per_atom": 47, "band_gap_eV": 6.41, "magnetic_order": "antiferromagnetic", "kind_of_order_is_decided_in_this_method": false}, "notes_on_the_results": {"notes": ["With 2% less and more volume (steps of 0.02 in ln V), and the shape and atoms relaxed, in the same magnetic order, the pressure changes by +1.12 and −1.03 GPa, which is a bulk modulus of 53.7 GPa. Each 1% of volume changes a by 0.24%, b by 0.47% and c by 0.29%.", "The r²SCAN gap changes by +27 meV when squeezed and by −35 meV when stretched, so dE/d ln V is −1.56 eV and dE/dP is 29.1 meV per GPa.", "The least direct gap changes by +28 meV when squeezed and by −36 meV when stretched, so its dE/d ln V is −1.59 eV and its dE/dP is 29.6 meV per GPa.", "The integral of the spin density's size, which is 1.41 μB per atom, changes by −0.01% when squeezed and by +0.01% when stretched, so d ln m/d ln V is 0.01.", "The remaining notes are on the crystal's structure and ground state.", "The magnetic order is undecided, since the lowest states are too close to rank with confidence.", "The gap depends on the order: in r²SCAN and on the same k-points, another state, with a net moment of 14.0 μB per formula unit, has a gap that is 0.10 eV narrower."]}, "run_times": {"this_property": ["r²SCAN relaxation in a fixed cell, 6 runs (10 atoms, 224 k-points, spin-polarised): from 17 s (2 steps) to 41 s (4 steps) on 16 vCPUs (Intel Xeon), summing to 2.9 min.", "r²SCAN single point with band energies, 3 runs (10 atoms, 224 k-points, bands at 50 k-points, spin-polarised): 17 to 35 s each on 16 vCPUs (Intel Xeon), summing to 78 s.", "Together these used 67 vCPU-minutes."]}}